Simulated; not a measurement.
{"formula": "Ti4Al3", "space_group": "P6/mmm", "property": "plasma frequency and Fermi velocity", "method": {"name": "r²SCAN", "program": "The DFT code and BoltzTraP2 26.3.1", "known_error": "In our tests on 28 metals, its plasma frequencies missed the measured ones by 13% in the median and were mostly too high, most of all in the magnets Fe and FeSn, at 1.7 and 2.6 times the measured."}, "notes": ["BoltzTraP2 interpolated the bands from 370 irreducible k-points. The sums over the Fermi surface are at 300 K, without spin–orbit coupling. The plasma frequency is Drude's, unscreened. All electrons are taken to have one mean free path λ, which isn't calculated. Correlations that make electrons heavier are left out."], "structure": {"cell": {"a": 5.145, "c": 4.934}, "sites": [["Ti", "2c", "1/3", "2/3", 0], ["Ti", "2e", 0, 0, 0.2297], ["Al", "3g", 0.5, 0, 0.5]], "relaxed_in": "r²SCAN", "starting_structure": "a calculated one from the Alexandria database"}, "values": {"plasma_frequency_eV": 3.54, "rms_fermi_velocity_1e5_m_per_s": 3.98, "resistivity_times_mean_free_path_1e-16_ohm_m2": 16.6, "lowest_plasma_frequency_eV": 3.01, "highest_plasma_frequency_eV": 4.42, "resistivity_times_mean_free_path_along_best_axis_1e-16_ohm_m2": 11.6, "resistivity_times_mean_free_path_along_worst_axis_1e-16_ohm_m2": 21.1}, "ground_state": {"method": "r²SCAN", "program": "dft", "energy_above_hull_meV_per_atom": 5, "magnetic_order": "none"}, "notes_on_the_results": {"notes": ["The plasma frequency is 3.01 eV in the ab plane and 4.42 along c, with a root mean square of 3.54.", "The resistivity times λ is 21.1 × 10⁻¹⁶ Ω m² in the ab plane and 11.6 along c, with a harmonic mean of 16.6."]}, "run_times": {"this_property": ["r²SCAN single point with band energies, 2 runs (7 atoms, 8×8×8 k-mesh): 9 s (bands at 72 k-points) and 13 s (bands at 147 k-points) on 4 vCPUs (AMD EPYC).", "r²SCAN single point with band energies, 3 runs (7 atoms, 8×8×8 k-mesh): from 5 s (bands at 370 k-points) to 7 s (bands at 320 k-points) on 16 vCPUs (AMD EPYC), summing to 18 s.", "BoltzTraP2, band interpolation and Boltzmann transport, 3 runs (7 atoms, 7 bands): from 6 s (72 irreducible k-points) to 8 s (370 irreducible k-points) on 4 vCPUs (AMD EPYC), summing to 21 s.", "Together these used 7.7 vCPU-minutes."]}}